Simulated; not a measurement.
{"formula": "FeVO4", "space_group": "P-1", "property": "effective masses", "method": {"name": "r²SCAN+U without spin–orbit coupling or phonons, as the bare bands' conductivity masses, averaged over each edge's carriers at 300 K", "program": "The DFT code and BoltzTraP2 26.3.1"}, "notes": ["A carrier's mass is the harmonic mean over directions.", "The distance to the next band is the least at one k-point, among the states within 0.1 eV of the edge.", "The moments are held in their order, which a real crystal may have lost at 300 K. Another order, even of nearly the same energy, can halve or double a heavy mass.", "Values are capped at 50 mₑ. A heavier mass is only rough, and the interpolation's noise can make it far too light.", "These masses can depend strongly on the U, and with the same U two codes differed by a quarter in one of our tests. Real carriers in such a crystal may hop as small polarons, which are left out.", "Coordinates of k are in the reciprocal axes of the conventional cell.", "The remaining notes are on the crystal's structure and ground state.", "In our tests on oxides, the gap in r²SCAN with a U missed measured ones by 0.5 eV on average, and was about as often too wide as too narrow.", "r²SCAN+U can choose the wrong magnetic order, or give one to a crystal that really has none."], "caution": "Some of these results are doubtful; see the notes after them.", "values": {"electron_mass_mₑ": 23, "electron_masses_by_direction_mₑ": {"at 16° from [1−10]": 15, "at 6° from [110]": 23, "at 6° from the normal to the ab plane": "over 50"}, "electron_density_of_states_mass_mₑ": 13, "effective_density_of_conduction_states_at_300_K_per_cm3": 1.2e+21, "conduction_bottom_at": "near k = (0.56, 0, −0.31)", "distance_to_the_next_conduction_band_of_its_spin_eV": 0.01, "hole_mass_mₑ": 17, "hole_masses_by_direction_mₑ": {"at 19° from [111]": 12, "at 16° from [1−11]": 14, "at 9° from [10−1]": "over 50"}, "hole_density_of_states_mass_mₑ": 13, "effective_density_of_valence_states_at_300_K_per_cm3": 1.2e+21, "valence_top_at": "zone-boundary point k = (0, 0.5, −0.5)", "distance_to_the_next_valence_band_of_its_spin_eV": 0.02}, "structure": {"cell": {"a": 6.715, "b": 8.074, "c": 9.352, "alpha": 96.8, "beta": 106.44, "gamma": 101.6}, "sites": [["Fe", "2i", 0.0266, 0.1957, 0.4856], ["Fe", "2i", 0.2431, 0.8067, 0.088], ["Fe", "2i", 0.4673, 0.3899, 0.7113], ["V", "2i", 0.0059, 0.4972, 0.7576], ["V", "2i", 0.2004, 0.1014, 0.8419], ["V", "2i", 0.4772, 0.2004, 0.3718], ["O", "2i", 0.0499, 0.3546, 0.3468], ["O", "2i", 0.0557, 0.2006, 0.9269], ["O", "2i", 0.0551, 0.0294, 0.6472], ["O", "2i", 0.1503, 0.3732, 0.6765], ["O", "2i", 0.1602, 0.5958, 0.9296], ["O", "2i", 0.2365, 0.6325, 0.2352], ["O", "2i", 0.2541, 0.9373, 0.9242], ["O", "2i", 0.2669, 0.7976, 0.5393], ["O", "2i", 0.3519, 0.0149, 0.2482], ["O", "2i", 0.3565, 0.2317, 0.5177], ["O", "2i", 0.4516, 0.2378, 0.8587], ["O", "2i", 0.4734, 0.3717, 0.2805]], "relaxed_in": "r²SCAN+U (U = 2.5 eV on Fe and 1 eV on V)", "starting_structure": "a measured one from the Crystallography Open Database"}, "ground_state": {"method": "r²SCAN+U", "program": "dft", "energy_above_hull_meV_per_atom": 0, "magnetic_order": "antiferromagnetic"}, "notes_on_the_results": {"notes": ["Electrons, whose edge lies at a point near k = (0.56, 0, −0.31): 15.3 mₑ at 16° from [1−10], 23.1 at 6° from [110] and 50 at 6° from the normal to the ab plane, with a harmonic mean of 23.3. Their density-of-states mass, with all bands and valleys, is 13.1 mₑ. At the edge's own wavevector, the next band of its spin lies 0.10 eV higher. Among the states within 0.1 eV of the edge, that vertical distance falls to about 0.01 eV.", "Holes, whose edge lies at the zone-boundary point k = (0, 0.5, −0.5): 11.6 mₑ at 19° from [111], 13.9 at 16° from [1−11] and 54 at 9° from [10−1], with a harmonic mean of 17.0. Their density-of-states mass, with all bands and valleys, is 13.1 mₑ. At the edge's own wavevector, the next band of its spin lies 0.13 eV lower. Among the states within 0.1 eV of the edge, that vertical distance falls to about 0.02 eV."], "on_the_method": {"known_error": "We have no test on magnets or on bands as narrow as its electrons' and holes', whose masses depend strongly on the functional and the U, and whose real carriers often hop as small polarons."}}, "run_times": {"this_property": ["r²SCAN+U single point with band energies, 8 runs (36 atoms, 96 k-points, spin-polarised): from 91 s (bands at 1 k-point) to 5.5 min (bands at 160 k-points) on 16 vCPUs (AMD EPYC), summing to 32 min.", "BoltzTraP2, band interpolation and Boltzmann transport (36 atoms, 36 bands, 326 irreducible k-points): 8 s on 4 vCPUs (Intel Xeon).", "Together these used 8.5 vCPU-hours."]}}